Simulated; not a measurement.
{"formula": "MgAl2O4", "space_group": "Cmcm", "property": "point defect", "of": {"defect": "Cr on Mg's site"}, "method": {"name": "r²SCAN supercell at one k-point, searched from several starting structures in PBEsol, relaxed in VASP, given its energies by single points in our DFT code, corrected for its size, and set against HSE06's band edges", "program": "VASP 6.6.1 for the supercells' structures, with our DFT code for their energies, our DFT code for the band edges and the permittivity, our DFT code for the search for higher spins, and pydefect 0.10.1 for the correction", "known_error": "Twenty-nine levels of Ti to Cu, nearly all in tetrahedral semiconductors, were 0.2 eV from measured ones on average, but both in gaps of over 3.5 eV were 0.8 too high; formation energies were 0.5 eV off for Schottky and Frenkel pairs, nearly all in halides, and a like calculation of neutral oxygen vacancies was 0.8 eV off. All those tests but the oxygen vacancies' had VASP's energies for the supercells, and not our DFT code's. For those energies the cells weren't relaxed again in our DFT code, which would usually change the energies only slightly. A capture's relaxation and emission peak are more sensitive to that."}, "notes": ["Charges from +4 to −2 were calculated, in a supercell of 112 atoms whose images lie 10.7 Å apart. There, at one mean-value k-point, away from Γ, VASP relaxed 43 defect structures with PBEsol, and then, with r²SCAN, the best at each charge that the defect held. A relaxation stops, often at its first step in the second functional, once it is predicted to gain under 4 meV more in the first or 8 meV in the second, and that gain is counted. One that runs out of steps may have up to 50 meV left. The size correction (after Kumagai and Oba) uses a static permittivity of 11.5 to 18.4 by axis.", "The remaining notes are on the crystal's structure and ground state.", "The gap in r²SCAN is typically 20 to 30% too narrow, by our tests."], "caution": "Some of these results are doubtful; see the notes after them.", "structure": {"cell": {"a": 2.775, "b": 9.17, "c": 9.372}, "sites": [["Mg", "4c", 0, 0.1113, 0.25], ["Al", "8f", 0, 0.3656, 0.0731], ["O", "4a", 0, 0, 0], ["O", "4c", 0, 0.4518, 0.25], ["O", "8f", 0, 0.2699, 0.6101]], "relaxed_in": "r²SCAN", "starting_structure": "a calculated one from the Open Quantum Materials Database"}, "values": {"host_band_gap_eV": 7.12, "stable_charges": null, "transition_levels": [{"charges": "+3/+2", "above_valence_band_eV": null, "below_conduction_band_eV": null}, {"charges": "+2/+1", "above_valence_band_eV": 1.15, "below_conduction_band_eV": 5.97}, {"charges": "+1/0", "above_valence_band_eV": 3.88, "below_conduction_band_eV": 3.24}, {"charges": "0/-1", "above_valence_band_eV": 6.64, "below_conduction_band_eV": 0.48}], "formation_energy_with_fermi_level_at_valence_band_top_eV": {"+3": null, "+2": -3.81, "+1": -2.66, "0": 1.22, "-1": 7.86}, "formation_energy_with_fermi_level_in_mid_gap_eV": 0.9, "growth_for_these_energies": {"favours_the_defect": "most", "chemical_potentials_from_elements_at_0_K_eV": {"Cr": 0.0, "Mg": -1.77}, "in_equilibrium_with": ["the phases into which the crystal would decompose, in its place", "elemental Cr", "solid Mg₃Al₁₄O₂₄ from the Materials Project", "solid MgCr₂O₄ from the Materials Project"]}, "unpaired_electrons": {"+3": 1, "+2": 2, "+1": 3, "0": 4, "-1": 5}, "capture_of_a_carrier": {"charge_before": 0, "captures": "hole", "zero_phonon_line_eV": 3.88, "relaxation_energy_eV": 1.45, "mean_phonon_energy_meV": 68, "huang_rhys_factor": 21.3, "classical_barrier_to_nonradiative_capture_eV": 1.02, "emission_peak_if_radiative_eV": 2.43, "emission_width_at_300_K_eV": 0.8}}, "ground_state": {"method": "r²SCAN", "program": "our DFT code", "energy_above_hull_meV_per_atom": 97, "magnetic_order": "none"}, "notes_on_the_results": {"notes": ["Aligned by the mean electrostatic potential, HSE06's valence-band top lies 0.93 eV below r²SCAN's, and its conduction-band bottom 0.04 eV above r²SCAN's, whose gap is 6.15 eV with the supercell's settings. Unless it is said below, a deep level stays put while those edges move, so its depth changes by that edge's shift.", "The formation energies and levels are from single points in our DFT code with r²SCAN, at the same k-point, on the structures that VASP relaxed: the perfect cell's and the defect's at charges of +4, +3, +2, +1, 0, −1 and −2. The elements' energies are our DFT code's too, as the chemical potentials are. The structures, the spins, the orbitals that decide which states count and the relaxation that follows a capture are VASP's. So are r²SCAN's own gap and band edges above, and the energy by which the perfect crystal traps a carrier, which therefore compares only roughly with the energies here.", "At a charge of +3, with one unpaired electron and 74% of the atoms' spin on one Cr, it has 6 O at 1.91 to 2.01 Å, where Mg had 6 O at 2.02 to 2.20 Å. At a charge of +2, with two unpaired electrons and 91% of the atoms' spin on one Cr, it has 7 O at 1.93 to 2.24 Å, where Mg had 6 O at 2.02 to 2.20 Å. At a charge of +1, with three unpaired electrons and 96% of the atoms' spin on one Cr, it has 5 O at 1.93 to 2.04 Å, where Mg had 6 O at 2.02 to 2.20 Å (of which 2 O are now 2.48 Å away), and lies 0.4 Å off the site. At a charge of 0, with four unpaired electrons and 96% of the atoms' spin on one Cr, it has 6 O at 1.99 to 2.40 Å, where Mg had 6 O at 2.02 to 2.20 Å. At a charge of −1, with five unpaired electrons and 95% of the atoms' spin on one Cr, it has 8 O at 2.18 to 2.64 Å, where Mg had 8 O at 2.02 to 2.56 Å.", "These energies put the crystal 55 meV per atom above its competing phases of other formulas, so it is taken as level with them, which narrows the chemical potentials' range or fixes them.", "Where a closed shell's last filled and first empty orbitals lay close in energy and were at least partly localised, our DFT code relaxed it in r²SCAN both without spin and as a triplet. For the charge of +4, where they lay 0.13 eV apart, the triplet puts a hole into the valence band, and so isn't counted as a state of the defect; its total energy is 0.37 eV lower than the closed shell's. With the true, wider gap the defect might hold such a triplet, so the spin at +4 is unsure in r²SCAN. No state with opposed spins and no net moment was sought.", "For the charge of +4 the higher spin is passed over only for how its spread carriers are counted. With the true, wider gap the defect might hold them otherwise than in r²SCAN, and that spin might then be the lower. So the energy at a charge of +4 turns on that, and isn't settled.", "At a charge of 0 the defect can capture a hole from the valence-band top, which frees 3.88 eV. The atoms then move, by 1.9 amu^½ Å in mass-weighted distance, and give 1.45 eV to phonons, so the emission peaks at 2.43 eV. Of that relaxation, 0.49 eV is the correction for the cell's size, mostly for the ions' polarisation beyond it. The motion and its forces are only those within the cell. By the forces that set off that motion, the phonons' mean energy is 68 meV, and so the Huang–Rhys factor is 21. That makes the band 0.74 eV wide at half its height in the cold, and 0.80 eV at 300 K. The two states' parabolas cross 1.0 eV up, which is the classical barrier to capture without light. Any error in HSE06's gap passes into these energies. Stiff modes rule the phonons' mean energy, so the Huang–Rhys factor is a lower bound. This isn't the light of a transition within Cr's own d or f shells, which wasn't calculated. The hole is taken from its band's edge, though by this method it first traps itself in this crystal, by 0.88 eV, which would lower the zero-phonon line by as much. In our tests in GaN, this method's emission peaks were 0.15 to 0.9 eV too low.", "At a charge of +2 and 0 at least one starting structure didn't settle, or rearranged the whole cell, and is left out. Where Cr has a partly filled d or f shell, its levels are less sure, since r²SCAN misplaces such a shell.", "This method gives each carrier all of its band edge's move from r²SCAN to HSE06, or none of it, though a carrier may really take a part. Carriers that several atoms near the defect share are given none, which may leave the calculated state too low at a charge of +4, +3 and +2. So the energy at a charge of +4 or +3 turns on that, and isn't settled. That leaves the list of stable charges and the level (+3/+2) unsettled.", "These numbers aren't settled, and are only for information. The charges that came out stable are +3, +2, +1, 0 and −1. With the Fermi level at the valence-band top, the formation energy came out at −3.60 eV at a charge of +4 and −3.99 eV at +3. Counted from the valence-band top, the runs put the level (+3/+2) at 0.18 eV.", "With the Fermi level at the valence-band top, the formation energy is 15.99 eV at a charge of −2. By these runs that charge is never stable, and in a larger cell the defect may not keep it.", "O₂ is taken as no richer than at 1000 K and 1 bar, and all else is at 0 K. With the Fermi level less than 2.66 eV above the valence-band top its energy is below zero, so it would form until it had pushed the Fermi level back. No growth is in equilibrium with so unstable a crystal. Its own atoms' chemical potentials are on average 0.06 eV higher than those that are used, and one element's may be several times that, which would shift the formation energies, but not the levels.", "The size correction reaches 1.5 eV, so the energy at a charge of +3 is less sure. By this method, the last hole at a charge of +3 is bound hardly more deeply, if at all, than one that traps itself in the perfect crystal, which gains 0.88 eV with its self-interaction avoided. So it may belong or pass to the host, and that charge may not be stable. Only the nearest neighbours are listed, so longer bonds may be left out. HSE06 often makes so wide a gap too narrow, by a few tenths of an eV or, in the widest, by over 2 eV, so levels may lie further from one edge or both than is given, and one just inside the true gap may be missed. The edges' error also passes into the formation energies of charged states, and of those with a shallow or localised carrier.", "The remaining notes are on the crystal's structure and ground state.", "The crystal lies 97 meV per atom above another structure of this formula, a measured one (COD 9005807) in space group Fd-3m."]}, "run_times": {"this_property": ["Our DFT code, r²SCAN single point, 9 runs: from 6 s (14 atoms, 80 k-points) to 82 s (112 atoms, 1 k-point, spin-polarised, charged cell) on 4 vCPUs, summing to 9.4 min.", "Our DFT code, HSE06 single point with band energies (14 atoms, 40 k-points, bands at 3 k-points): 22 s on 16 vCPUs (AMD EPYC).", "Our DFT code, r²SCAN single point with band energies (14 atoms, 225 k-points, bands at 4 k-points): 14 s on 4 vCPUs (Intel Xeon).", "Our DFT code, r²SCAN DFPT Γ-point phonons, permittivity and Born charges with their ground state (14 atoms, 80 k-points, further k-points of its own for the field's response): 14 s on 16 vCPUs (AMD EPYC).", "pydefect, finite-size charge corrections, 39 runs: 2 to 3 s each on 4 vCPUs, summing to 92 s.", "Our DFT code, r²SCAN relaxation of a supercell's atoms, to compare its spins, 2 runs (112 atoms, 1 k-point): 2.0 min (3 steps) and 5.4 min (spin-polarised, 4 steps) on 4 vCPUs (Intel Xeon).", "Its runs, timed or not, include those on the perfect crystal, and any on an element, but not those behind its hull of competing phases."]}}